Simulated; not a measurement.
{"material": "amorphous SiO₂/largely crystalline HfO₂ with an oxide layer of 75% Y and 25% Lu", "family": "dipole layers between amorphous silica and largely crystalline hafnia", "design": {"dopant": "Y", "codopant": "Lu", "share": 25}, "added_cations_1e14_per_cm2": {"Lu": 1.81, "Y": 5.44}, "method": "Learned potentials made this structure. NEP89 quenched the two films, and PET-MAD relaxed them, and then, with every mass set to 25 u, melted the middle of the stack at 5000 K, held it at 3200 K for 4.5 ps, cooled it to 1400 K in 9 ps and then to 100 K, and relaxed it. r²SCAN at 500 eV (PAW, Γ point, dipole correction) then relaxed it for up to 12 steps, towards 0.12 eV/Å. Atoms tagged 0 stayed where the potentials put them, and those tagged 2 moved as one body. The undoped stacks' and crystalline oxides' values were calculated beforehand in the DFT code, with the same PAW files. A threshold shift is the vacuum step of a blank, which is the same stack with a layer of HfO₂, less this stack's.", "check_against_measurements": "This method missed its check: for six elements, differences between mean shifts were 0.32 V off, where 0.25 was allowed and predicting no change gives 0.44. That supports a large change's direction, and not its size. The other quantities are unchecked. No measured shift was compared for Lu. Measured with Y alone, in other stacks: −0.14 V for 0.1 nm of its oxide, and −0.22 V for 0.7 nm (Zheng et al., IEEE Transactions on Electron Devices, 2022).", "limits": "There is no silicon channel, gate metal or fixed charge, and the layer was put at the interface by hand. The potentials have no explicit long-range electrostatics. PET-MAD's energies favour large dipoles more than r²SCAN's do, so it probably exaggerates differences between layers. The slab's free faces can set its gap. The melt's height is fixed by an assumed volume for each oxide, which the added thickness mostly repeats.", "note": "This is one small glass. Its step scatters from glass to glass by 0.6 to 1.2 V, depending on the layer, so only the mean of many is a prediction. A state's shares are as the DFT code divides it among the atoms, and another division would give other shares.", "zero_of_the_shifts": "The blank only adds HfO₂ to HfO₂, which should shift nothing, yet its vacuum step lies 0.26 ± 0.05 V from that of the stack with no layer, for an unknown cause. So the zero of these shifts is unsure by about that much, and those from the blank were mostly more negative than the measured ones.", "threshold_shift_of_all_cells_V": {"mean": -0.288, "standard_error": 0.077, "cells": 128, "mean_from_the_stack_with_no_layer": -0.024}, "r2SCAN": {"vacuum_step_hafnia_less_silica_eV": -2.209, "slab_gap_eV": 3.4, "highest_filled_state_shares": {"O": 0.92, "Si": 0.02, "Hf": 0.01, "Y": 0.05, "Lu": 0.0}, "lowest_empty_state_shares": {"O": 0.4, "Si": 0.0, "Hf": 0.6, "Y": 0.0, "Lu": 0.0}, "threshold_shift_V": 1.155, "largest_force_left_eV_per_angstrom": 0.063, "dopants": {"Lu": {"effective_coordination_number": 4.93, "oxygen_bond_angstrom": 2.162, "share_of_its_oxygens_on_Si": 0.6, "share_of_its_oxygens_on_Hf": 0.5}, "Y": {"effective_coordination_number": 4.63, "oxygen_bond_angstrom": 2.24, "share_of_its_oxygens_on_Si": 0.57, "share_of_its_oxygens_on_Hf": 0.38}}, "Si_O_Si_bridges": 40, "oxygens_on_one_Si": 16, "O_O_bonds": 0}, "structure_from_the_learned_potentials": {"cell_angstrom": [10.5, 10.5, 29.0], "elements": "O Si O O O Si Si Si Si O O Si O O Si O O Si O O O Si O O O O O Si Si Si O O O O O Si O Si O Si O O O Si Si O O O Si Si O O Si O Si O O O O O O Si O O Si O O O O O O Si Hf O O Hf O Hf O Hf O O Hf O Hf O O O O O Hf Hf Hf O O Hf O O O Hf O Hf O Hf O O O O Hf Hf Hf Hf O Hf O O O Hf O O O O O Hf O Hf O O O O Hf O O O O Hf O O O O O Hf O O O O Y O O O O Y O Y O O Lu Y Y O Lu Y O O", "tags": "00010110100001111010110111100011010001011100000110011110100001100101011122221121112222111111222122112222111122111222211221212211111221112122221111111111111111111111", "positions_angstrom": [[9.705, 2.914, 5.154], [5.353, 4.503, 6.565], [2.316, 9.972, 5.679], [5.944, 3.519, 10.434], [0.91, 6.389, 7.495], [6.732, 7.809, 14.043], [2.8, 1.391, 15.383], [0.956, 6.766, 5.896], [4.408, 3.786, 16.388], [6.154, 0.969, 7.76], [7.594, 1.298, 5.592], [10.492, 2.656, 8.304], [0.578, 3.699, 7.209], [7.644, 8.456, 10.167], [4.673, 2.564, 10.882], [2.792, 6.025, 11.755], [0.321, 10.321, 10.604], [9.18, 1.547, 5.931], [6.01, 10.302, 9.787], [6.654, 5.392, 6.186], [0.84, 4.295, 11.607], [2.128, 7.507, 11.452], [1.204, 1.643, 8.682], [0.754, 7.665, 12.301], [4.495, 8.916, 18.181], [4.121, 2.352, 15.677], [6.454, 9.298, 13.371], [7.882, 5.614, 7.191], [3.874, 9.891, 6.216], [2.011, 6.292, 8.68], [5.917, 4.367, 16.262], [6.467, 6.14, 9.918], [5.508, 2.968, 6.048], [4.425, 3.653, 18.127], [10.183, 0.298, 5.581], [0.75, 9.684, 6.144], [4.953, 0.424, 5.513], [7.84, 6.998, 9.508], [9.308, 1.839, 7.529], [2.323, 4.639, 11.035], [8.969, 10.351, 8.919], [3.408, 3.496, 11.307], [0.666, 5.363, 5.072], [6.073, 1.426, 6.195], [3.725, 6.947, 6.378], [9.153, 5.271, 6.346], [5.13, 4.514, 8.186], [2.164, 4.869, 9.419], [9.98, 3.395, 11.33], [10.303, 4.247, 5.888], [4.221, 5.457, 5.92], [9.861, 3.23, 9.697], [0.166, 0.118, 8.987], [8.206, 0.29, 11.29], [6.301, 4.638, 9.318], [3.804, 10.355, 7.78], [8.814, 4.138, 12.156], [2.442, 7.147, 5.442], [4.506, 8.368, 6.141], [0.769, 9.697, 7.778], [0.193, 8.203, 5.678], [7.675, 10.045, 9.93], [3.1, 4.769, 16.263], [7.91, 7.113, 7.842], [4.909, 0.551, 8.729], [1.778, 7.426, 9.859], [7.689, 4.542, 8.412], [4.192, 1.711, 9.559], [3.37, 6.848, 7.974], [3.045, 8.734, 12.066], [9.151, 6.361, 10.125], [9.769, 0.386, 11.79], [0.906, 6.54, 23.489], [0.898, 2.537, 21.921], [0.906, 5.063, 22.105], [4.404, 1.286, 23.502], [8.608, 2.144, 15.002], [2.813, 10.162, 18.446], [2.656, 5.389, 23.921], [0.975, 7.547, 19.702], [2.735, 8.934, 20.225], [0.051, 1.097, 18.693], [6.153, 3.949, 22.395], [6.156, 0.137, 23.928], [0.902, 1.282, 23.501], [7.902, 10.316, 22.107], [6.304, 10.054, 16.57], [2.69, 3.658, 20.24], [0.985, 8.998, 18.298], [6.089, 1.226, 20.198], [6.292, 4.945, 18.396], [4.378, 2.309, 19.786], [7.904, 6.538, 23.492], [4.401, 7.786, 21.914], [0.904, 10.318, 22.1], [9.638, 4.869, 18.397], [2.653, 2.579, 23.876], [7.899, 2.539, 21.916], [9.864, 10.139, 13.228], [6.128, 8.049, 16.674], [6.156, 7.828, 23.869], [7.903, 1.287, 23.5], [4.405, 10.314, 22.112], [2.654, 3.947, 22.4], [10.016, 5.519, 14.132], [0.9, 3.546, 18.225], [0.808, 6.164, 17.971], [7.727, 8.68, 18.225], [6.154, 9.2, 22.397], [9.653, 9.203, 22.386], [6.189, 10.319, 18.672], [9.581, 9.898, 18.26], [5.12, 6.561, 17.865], [4.405, 6.533, 23.496], [2.648, 7.831, 23.866], [9.646, 2.583, 23.878], [7.9, 7.788, 21.907], [0.986, 2.392, 19.85], [6.219, 6.331, 20.073], [9.655, 5.394, 23.919], [4.403, 5.062, 22.106], [6.107, 3.709, 20.16], [9.654, 7.834, 23.856], [4.533, 7.544, 19.754], [4.401, 2.535, 21.916], [2.653, 9.2, 22.392], [8.028, 0.748, 18.7], [2.78, 6.483, 19.76], [9.726, 6.345, 19.95], [6.13, 8.95, 20.256], [7.963, 7.415, 19.822], [9.655, 0.139, 23.917], [6.154, 5.387, 23.92], [9.636, 3.481, 20.216], [1.386, 7.78, 15.264], [7.773, 2.381, 19.847], [2.649, 0.137, 23.92], [4.513, 0.925, 18.316], [7.904, 5.066, 22.104], [0.906, 7.788, 21.903], [6.151, 2.58, 23.87], [9.652, 3.951, 22.4], [2.59, 1.138, 19.844], [7.732, 8.164, 15.338], [7.946, 6.097, 18.106], [9.611, 8.91, 20.185], [8.016, 10.496, 14.902], [7.897, 3.574, 18.278], [2.309, 0.552, 16.716], [9.618, 10.412, 16.351], [1.504, 2.29, 15.042], [9.397, 6.386, 12.236], [3.147, 0.25, 14.237], [8.361, 4.267, 14.562], [9.722, 4.369, 16.426], [10.201, 1.927, 11.978], [2.569, 4.914, 18.396], [1.357, 9.196, 13.841], [10.368, 2.099, 16.392], [5.37, 7.502, 14.93], [4.577, 10.141, 12.747], [1.03, 5.783, 15.58], [7.398, 6.62, 13.215], [4.986, 1.516, 12.044]]}, "structure_after_r2SCAN": {"cell_angstrom": [10.5, 10.5, 29.0], "elements": "O Si O O O Si Si Si Si O O Si O O Si O O Si O O O Si O O O O O Si Si Si O O O O O Si O Si O Si O O O Si Si O O O Si Si O O Si O Si O O O O O O Si O O Si O O O O O O Si Hf O O Hf O Hf O Hf O O Hf O Hf O O O O O Hf Hf Hf O O Hf O O O Hf O Hf O Hf O O O O Hf Hf Hf Hf O Hf O O O Hf O O O O O Hf O Hf O O O O Hf O O O O Hf O O O O O Hf O O O O Y O O O O Y O Y O O Lu Y Y O Lu Y O O", "tags": "00010110100001111010110111100011010001011100000110011110100001100101011122221121112222111111222122112222111122111222211221212211111221112122221111111111111111111111", "positions_angstrom": [[9.705, 2.914, 5.154], [5.353, 4.503, 6.565], [2.316, 9.972, 5.679], [5.992, 3.545, 10.419], [0.91, 6.389, 7.495], [6.989, 7.758, 13.676], [3.309, 1.217, 15.059], [0.956, 6.766, 5.896], [4.993, 3.581, 15.989], [6.154, 0.969, 7.76], [7.594, 1.298, 5.592], [10.492, 2.656, 8.304], [0.578, 3.699, 7.209], [7.677, 8.48, 10.137], [4.75, 2.58, 10.878], [2.902, 6.004, 11.703], [0.421, 10.245, 10.522], [9.18, 1.547, 5.931], [6.029, 10.332, 9.846], [6.654, 5.392, 6.186], [0.922, 4.3, 11.578], [2.255, 7.498, 11.399], [1.204, 1.643, 8.682], [0.942, 7.658, 12.33], [5.044, 8.645, 17.813], [4.66, 2.141, 15.316], [6.719, 9.29, 13.14], [7.882, 5.614, 7.191], [3.874, 9.891, 6.216], [2.011, 6.292, 8.68], [6.519, 4.144, 15.828], [6.479, 6.17, 9.894], [5.508, 2.968, 6.048], [5.052, 3.405, 17.723], [10.183, 0.298, 5.581], [0.75, 9.684, 6.144], [4.953, 0.424, 5.513], [7.87, 7.006, 9.506], [9.308, 1.839, 7.529], [2.41, 4.628, 10.988], [8.995, 10.385, 8.904], [3.471, 3.484, 11.306], [0.666, 5.363, 5.072], [6.073, 1.426, 6.195], [3.725, 6.947, 6.378], [9.153, 5.271, 6.346], [5.13, 4.514, 8.186], [2.208, 4.853, 9.384], [10.1, 3.335, 11.312], [10.303, 4.247, 5.888], [4.221, 5.457, 5.92], [9.885, 3.236, 9.696], [0.193, 0.131, 8.952], [8.337, 0.295, 11.285], [6.31, 4.669, 9.304], [3.804, 10.355, 7.78], [8.957, 4.029, 12.194], [2.442, 7.147, 5.442], [4.506, 8.368, 6.141], [0.769, 9.697, 7.778], [0.193, 8.203, 5.678], [7.74, 10.062, 9.937], [3.694, 4.559, 15.882], [7.91, 7.113, 7.842], [4.909, 0.551, 8.729], [1.76, 7.397, 9.854], [7.689, 4.542, 8.412], [4.212, 1.703, 9.583], [3.37, 6.848, 7.974], [3.231, 8.705, 11.867], [9.201, 6.358, 10.062], [9.935, 0.333, 11.712], [1.51, 6.247, 23.108], [1.501, 2.244, 21.54], [1.51, 4.77, 21.724], [5.008, 0.993, 23.12], [9.026, 1.92, 14.871], [3.382, 9.914, 18.085], [3.259, 5.096, 23.54], [1.546, 7.273, 19.324], [3.343, 8.672, 19.856], [0.621, 0.811, 18.354], [6.757, 3.656, 22.014], [6.76, -0.156, 23.546], [1.506, 0.99, 23.119], [8.506, 10.023, 21.725], [6.806, 9.848, 16.273], [3.303, 3.395, 19.856], [1.572, 8.742, 17.946], [6.688, 0.973, 19.828], [6.875, 4.692, 18.077], [4.967, 2.051, 19.404], [8.508, 6.246, 23.11], [5.004, 7.493, 21.532], [1.508, 10.025, 21.718], [10.234, 4.594, 18.06], [3.256, 2.286, 23.494], [8.503, 2.246, 21.534], [10.095, 10.045, 13.102], [6.531, 7.83, 16.319], [6.76, 7.536, 23.488], [8.507, 0.994, 23.118], [5.009, 10.021, 21.731], [3.258, 3.654, 22.018], [10.164, 5.553, 14.103], [1.518, 3.265, 17.86], [1.369, 5.9, 17.618], [8.303, 8.412, 17.837], [6.757, 8.908, 22.016], [10.257, 8.91, 22.004], [6.786, 10.058, 18.33], [10.165, 9.614, 17.853], [5.658, 6.274, 17.527], [5.008, 6.24, 23.115], [3.251, 7.539, 23.485], [10.25, 2.29, 23.496], [8.503, 7.496, 21.525], [1.586, 2.113, 19.468], [6.806, 6.06, 19.708], [10.259, 5.101, 23.538], [5.007, 4.77, 21.725], [6.698, 3.441, 19.8], [10.258, 7.541, 23.475], [5.094, 7.275, 19.388], [5.004, 2.242, 21.535], [3.256, 8.907, 22.01], [8.626, 0.472, 18.327], [3.353, 6.219, 19.39], [10.314, 6.077, 19.608], [6.72, 8.666, 19.883], [8.552, 7.157, 19.434], [10.259, -0.154, 23.536], [6.758, 5.094, 23.538], [10.23, 3.209, 19.837], [1.899, 7.609, 15.111], [8.368, 2.107, 19.463], [3.253, -0.156, 23.539], [5.09, 0.654, 17.974], [8.507, 4.773, 21.722], [1.51, 7.495, 21.521], [6.755, 2.287, 23.489], [10.256, 3.658, 22.019], [3.181, 0.87, 19.491], [8.072, 7.968, 14.941], [8.544, 5.815, 17.762], [10.195, 8.629, 19.801], [8.395, 10.332, 14.654], [8.452, 3.3, 17.907], [2.822, 0.409, 16.422], [10.224, 10.111, 15.95], [2.009, 2.099, 14.7], [9.63, 6.311, 12.145], [3.568, 0.03, 13.971], [8.672, 4.017, 14.496], [10.31, 4.055, 16.136], [10.41, 1.864, 11.897], [3.155, 4.664, 17.993], [1.626, 9.158, 13.853], [10.907, 1.854, 16.079], [5.678, 7.386, 14.621], [4.89, 10.05, 12.331], [1.475, 5.617, 15.186], [7.565, 6.669, 12.701], [5.154, 1.573, 12.032]]}, "run_times": ["melt and quench of 2 cells with the learned potential PET-MAD, 64 runs (164 atoms): 2,551 to 5,134 s each on 4 vCPUs (AMD EPYC, Intel Xeon).", "r²SCAN relaxation, 128 runs (164 atoms): 140 to 786 s each on 16 vCPUs (AMD EPYC, Intel Xeon).", "HSE06 single point, 4 runs (164 atoms): 558 to 772 s each on 16 vCPUs (AMD EPYC)."]}